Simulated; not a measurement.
{"formula": "Cu2CdGeSe3S", "space_group": "Cm", "property": "lattice thermal conductivity", "of": {"temperature_K": 300}, "method": {"name": "the phonons' Boltzmann equation with three-phonon, four-phonon and isotope scattering, and wave-like tunnelling between branches, on forces from r²SCAN", "program": "The DFT code, phono3py 4.13 and FourPhonon 1.3, with our own scripts for the force constants", "known_error": "In our test of r²SCAN near 300 K on 44 crystals that are bonded in three dimensions, it lay typically 13% above single crystals' measured values and 50% above polycrystals', and one in ten was off by a factor of 2."}, "notes": ["Se and S are ordered here on sites with like surroundings, over which a real sample may mix them at random. The conductivity is the ordered model's. Scattering by disorder is left out, so the disordered alloy's may be several times lower, above all where it mixes unlike masses.", "The conductivity is a mean over directions, for the perfect lattice as it is at 0 K, whether or not that survives to this temperature.", "The force constants were fitted to the forces in 178 randomly displaced supercells, with Born charges found by perturbation theory with r²SCAN.", "The strongest bonds set the cubic forces' share, which says little of a loosely held atom.", "The carriers' medians are weighted by the heat that each mode carries, and that of the free path needn't be the product of the other two. These medians follow whichever modes still carry the heat, so more scattering can raise them.", "Branches are counted from the lowest at each wavevector.", "The phonons' mesh has 1,458 wavevectors, and a listed mode's share of the heat is that of all its equivalent wavevectors together. The modes nearest Γ also stand for the longer waves that the mesh misses, so their shares, and those of the lowest frequencies, depend on the mesh.", "Tunnelling between branches is in the conductivity, and is left out of the shares of the heat and of the medians.", "The grains' walls are taken to scatter every phonon. The values by axis within one grain have the bulk crystal's tunnelling.", "An element's sites are numbered in the order in which the structure lists them.", "Wavevectors q are in the reciprocal axes of the conventional cell. After ≡ comes the shortest equivalent one.", "The remaining notes are on the crystal's structure and ground state.", "r²SCAN puts Cu's and Ag's filled d levels too high, so such a compound's gap is typically 0.6 to 1.1 eV too narrow, and can close."], "values": {"conductivity_W_per_m_K": 4.0, "conductivity_by_axis_W_per_m_K": {"a": 4.5, "b": 3.9, "c": 4.1}, "principal_conductivities_W_per_m_K": [3.7, 3.9, 4.5], "isotopically_pure_conductivity_W_per_m_K": 4.1, "conductivity_in_100_nm_grains_W_per_m_K": 1.7, "conductivity_by_axis_within_one_100_nm_grain_W_per_m_K": {"a": 1.9, "b": 1.8, "c": 1.7}, "frequency_below_which_heat_is_carried_in_100_nm_grains_cm-1": {"50%": 36, "90%": 83}, "percent_of_heat_by_the_lowest_three_branches_in_100_nm_grains": 75, "lattice_thermal_diffusivity_mm2_per_s": 2.3, "isochoric_heat_capacity_MJ_per_m3_K": 1.76, "heat_carriers": {"median_free_path_nm": 160, "median_speed_km_per_s": 2.2, "median_lifetime_ps": 66, "percent_of_heat_capacity_that_carries_half_the_heat": 0.25}, "frequency_below_which_heat_is_carried_cm-1": {"50%": 27, "90%": 58}, "percent_of_heat_by_frequency_cm-1": {"0 to 20": 27, "20 to 30": 31, "30 to 40": 21, "40 to 50": 8, "50 to 60": 3, "60 to 70": 2, "70 to 80": 2, "over 80": 5}, "percent_of_heat_by_branch": {"1": 36, "2": 30, "3": 24, "4": 1, "5": 2, "6": 2, "7 to 24": 6}, "modes_that_carry_the_most_heat": [{"branch": 3, "at": "q = (1/9, 0, −1/9)", "equivalent_wavevectors": 2, "frequency_cm-1": 27, "speed_km_per_s": 4.6, "lifetime_ps": 110, "percent_of_heat": 3.7}, {"branch": 1, "at": "q = (1/9, 1/9, 0)", "equivalent_wavevectors": 4, "frequency_cm-1": 14, "speed_km_per_s": 2.4, "lifetime_ps": 210, "percent_of_heat": 3.0}, {"branch": 3, "at": "q = (0, 1/9, 0)", "equivalent_wavevectors": 2, "frequency_cm-1": 21, "speed_km_per_s": 4.4, "lifetime_ps": 120, "percent_of_heat": 3.0}, {"branch": 3, "at": "q = (1/9, 0, 0)", "equivalent_wavevectors": 2, "frequency_cm-1": 26, "speed_km_per_s": 4.5, "lifetime_ps": 91, "percent_of_heat": 3.0}, {"branch": 3, "at": "q = (1/9, 1/9, 0)", "equivalent_wavevectors": 4, "frequency_cm-1": 31, "speed_km_per_s": 4.1, "lifetime_ps": 66, "percent_of_heat": 2.9}, {"branch": 3, "at": "q = (1/9, 1/9, −1/9)", "equivalent_wavevectors": 4, "frequency_cm-1": 31, "speed_km_per_s": 4.1, "lifetime_ps": 66, "percent_of_heat": 2.9}, {"branch": 1, "at": "q = (1/9, 1/9, −1/9)", "equivalent_wavevectors": 4, "frequency_cm-1": 14, "speed_km_per_s": 2.4, "lifetime_ps": 190, "percent_of_heat": 2.7}, {"branch": 3, "at": "q = (0, 0, 1/9)", "equivalent_wavevectors": 2, "frequency_cm-1": 26, "speed_km_per_s": 3.8, "lifetime_ps": 100, "percent_of_heat": 2.4}], "heat_capacity_weighted_anharmonic_linewidth_percent_of_frequency": 3.6, "cubic_forces_at_classical_thermal_displacements_percent_of_harmonic": 22, "four_phonon_percent_of_heat_carrying_phonons_scattering": 14, "tunnelling_percent_of_conductivity": 3}, "structure": {"cell": {"a": 8.054, "b": 8.074, "c": 6.76, "beta": 126.05}, "sites": [["Cu", "4b", 0, 0.2356, 0], ["Cd", "2a", 0.4869, 0, 0.4781], ["Ge", "2a", 0.9993, 0, 0.4831], ["Se", "2a", 0.6307, 0, 0.2102], ["Se", "4b", 0.1311, 0.2315, 0.757], ["S", "2a", 0.0929, 0, 0.2239]], "relaxed_in": "r²SCAN", "starting_structure": "a calculated one from the Open Quantum Materials Database"}, "ground_state": {"method": "r²SCAN", "program": "dft", "energy_above_hull_meV_per_atom": 9, "magnetic_order": "none"}, "notes_on_the_results": {"notes": ["The direction of the lowest principal value lies 11° from the normal to a and b.", "The conductivity would be 17% higher without four-phonon scattering, and unchanged in the relaxation-time approximation.", "Our own correction for the longest sound waves, which phono3py's mesh samples poorly, gives 18% of the conductivity.", "Tunnelling isn't calculated again for the mean values without four-phonon scattering, with one isotope of each element and in grains, but is held at 0.10 W/(m K).", "By the fitted force constants, the lowest optical mode at Γ is 50 cm⁻¹, moving the atoms mostly along b, with 35% of its kinetic energy on Cu, 34% on Cd and 27% on Se (16% on Se2 and 12% on Se1); and the lowest mode of the waves that double the cell, at the zone-boundary point q = (1, 0, 0) ≡ (0, 1, 0), is 44 cm⁻¹, with 38% of its kinetic energy on Se (33% on Se2), 36% on Cu and 19% on Cd.", "A separate calculation of its harmonic spectrum, by frozen waves, found no imaginary mode at its own wavevectors."]}, "run_times": {"this_property": ["Drawing of randomly displaced supercells: 2 s on 4 vCPUs (AMD EPYC).", "r²SCAN single point, 182 runs: from 17 s (24 atoms, 32 k-points) to 73 s (40 atoms, 60 k-points) on 16 vCPUs, summing to 1.7 h.", "r²SCAN DFPT permittivity and Born charges with their ground state (8 atoms, 245 k-points, 1,215-point k-mesh for the density and further k-points of its own for the field's response): 3.1 min on 16 vCPUs (AMD EPYC).", "phono3py and FourPhonon, phonon Boltzmann transport with three-phonon scattering and randomly sampled four-phonon processes, after a fit of force constants to given forces (8 atoms, 1,458 three-phonon q-points): 4.3 min on 16 vCPUs (Intel Xeon).", "Together these used 29 vCPU-hours."]}}